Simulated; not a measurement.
{"formula": "Nd4Ni7In8", "space_group": "Cmmm", "property": "relaxed structure and formation energy", "method": {"name": "r²SCAN", "program": "our DFT code", "known_error": "On compounds of trivalent lanthanides with 4f in the core in our tests, it missed measured volumes by 1.5% and five formation enthalpies by 0.1 eV per atom on average. Its competing phases and elements may have used any of our builds. Put on one zero, their energies agreed within 0.13 meV per atom in nine of ten, but about one magnetic run in fifty ended in another state."}, "notes": ["A learned potential took the relaxation's first steps, and DFT finished it. No distortion of lower symmetry was looked for, except any that an order of spins or orbitals brings, so the crystal may be unstable against one.", "The hull is built from a list of measured and predicted phases of these elements, in the same method. Most of those were relaxed by a learned potential and then loosely by DFT, which in a few left the potential's cell as it was.", "The states at the Fermi level are averaged over about 0.1 eV.", "A label such as Nd1 counts that element's sites, in the structure's order.", "The formation energy is relative to double hcp Nd, ferromagnetic fcc Ni and tetragonal In.", "Our list of phases has no other structure of this formula, so none was compared.", "Nd is calculated as trivalent, with its 4f electrons held in the core, so their moment and levels are left out. Its PAW file is pslibrary's, regenerated with an added f projector that was set by agreement with VASP.", "Holding 4f in the core leaves false steps in formation energy from one lanthanide to the next. The energy above the hull mostly cancels these steps. A frozen 4f shell overstates the lanthanides' contraction."], "structure": {"cell": {"a": 14.598, "b": 23.957, "c": 4.337}, "sites": [["Nd", "4g", 0.3164, 0, 0], ["Nd", "4j", 0, 0.105, 0.5], ["Nd", "8p", 0.1714, 0.3238, 0], ["Ni", "4h", 0.123, 0, 0.5], ["Ni", "8p", 0.1388, 0.1531, 0], ["Ni", "8p", 0.1447, 0.0539, 0], ["Ni", "8q", 0.0956, 0.4051, 0.5], ["In", "2a", 0, 0, 0], ["In", "2c", 0.5, 0, 0.5], ["In", "4i", 0, 0.2213, 0], ["In", "4i", 0, 0.4134, 0], ["In", "4j", 0, 0.3106, 0.5], ["In", "8q", 0.1587, 0.2158, 0.5], ["In", "8q", 0.225, 0.0937, 0.5]], "relaxed_in": "r²SCAN", "before_relaxation": {"source": "a calculated one from the Materials Project", "space_group": "Cmmm", "cell": {"a": 14.726, "b": 24.134, "c": 4.345}, "sites": [["Nd", "4g", 0.3158, 0, 0], ["Nd", "4j", 0, 0.1056, 0.5], ["Nd", "8p", 0.1717, 0.3234, 0], ["Ni", "4h", 0.1219, 0, 0.5], ["Ni", "8p", 0.1381, 0.1536, 0], ["Ni", "8p", 0.1438, 0.0543, 0], ["Ni", "8q", 0.0961, 0.4054, 0.5], ["In", "2a", 0, 0, 0], ["In", "2c", 0.5, 0, 0.5], ["In", "4i", 0, 0.2226, 0], ["In", "4i", 0, 0.4129, 0], ["In", "4j", 0, 0.3105, 0.5], ["In", "8q", 0.1586, 0.216, 0.5], ["In", "8q", 0.2248, 0.0938, 0.5]]}}, "values": {"formation_energy_eV_per_atom": -0.449, "energy_above_hull_meV_per_atom": 4, "band_gap_eV": 0.0, "states_at_fermi_level_per_eV_per_atom": 0.5, "unenhanced_sommerfeld_coefficient_mJ_per_K2_per_mol_of_atoms": 1.18, "density_g_per_cm3": 8.35, "volume_Å3_per_atom": 19.95, "magnetic_order_without_4f_moments": "none", "dimensions_of_bonding": 3, "is_polar": false, "nearest_neighbours_Å": {"Ni–Ni": 2.38, "Ni–In": 2.47, "Nd–Ni": 2.82}, "neighbours": {"Nd1": "6 Ni (2 at 2.82 and 4 at 3.39 Å, the nearest two 54° apart) and 8 In (6 at 3.39 and 2 at 3.45 Å)", "Nd2": "10 Ni (2 at 3.09, 4 at 3.18 and 4 at 3.27 Å) and 8 In at 3.30 to 3.53 Å", "Nd3": "3 Ni (1 at 2.82 and 2 at 3.12 Å) and 10 In at 3.30 to 3.51 Å", "Ni1": "4 Ni at 2.54 Å, 4 In (2 at 2.69 and 2 at 2.81 Å) and 2 Nd at 3.09 Å", "Ni2": "1 Ni at 2.38 Å, 5 In (1 at 2.60, 2 at 2.65 and 2 at 2.88 Å) and 3 Nd (1 at 2.82 and 2 at 3.18 Å)", "Ni3": "4 Ni (1 at 2.38, 2 at 2.54 and 1 at 2.58 Å), 3 In (1 at 2.47 and 2 at 2.64 Å) and 3 Nd (1 at 2.82 and 2 at 3.27 Å)", "Ni4": "5 In at 2.59 to 2.67 Å, 1 Ni at 2.79 Å and 4 Nd (2 at 3.12 and 2 at 3.39 Å)", "In1": "8 Ni (4 at 2.47 and 4 at 2.81 Å) and 4 Nd at 3.32 Å", "In2": "4 Ni at 2.67 Å, 4 In at 3.00 Å and 4 Nd at 3.45 Å", "In3": "2 Ni at 2.60 Å (102° apart), 6 In (2 at 3.05 and 4 at 3.18 Å) and 4 Nd (2 at 3.51 and 2 at 3.53 Å) [cuboctahedron]", "In4": "4 Ni at 2.59 Å, 4 In (2 at 3.00 and 2 at 3.28 Å) and 4 Nd (2 at 3.30 and 2 at 3.39 Å)", "In5": "2 Ni at 2.66 Å (63° apart), 6 In (2 at 3.05, 2 at 3.24 and 2 at 3.28 Å) and 4 Nd at 3.33 Å [distorted cuboctahedron]", "In6": "2 Ni at 2.65 Å (110° apart), 5 In at 3.08 to 3.24 Å and 5 Nd (2 at 3.38, 2 at 3.43 and 1 at 3.52 Å)", "In7": "6 Ni at 2.62 to 2.88 Å, 1 In at 3.08 Å and 5 Nd (3 at 3.30 and 2 at 3.39 Å)"}, "lowest_mixture_of_other_formulas": [{"formula": "Nd5Ni6In11", "space_group": "Cmmm", "share_of_atoms": 0.695, "formation_energy_eV_per_atom": -0.501, "structure_is_from": "the Materials Project"}, {"formula": "NdNi5In", "space_group": "P6_3/mmc", "share_of_atoms": 0.221, "formation_energy_eV_per_atom": -0.275, "structure_is_by_analogy": true}, {"formula": "NdNiIn2", "space_group": "Cmcm", "share_of_atoms": 0.084, "formation_energy_eV_per_atom": -0.525, "structure_is_from": "the Materials Project"}], "energy_above_that_mixture_meV_per_atom": 4}, "notes_on_the_results": {"notes": ["The relaxed crystal is itself among the listed phases, one from the Materials Project, and the Materials Project or the COD lists a sample in its space group.", "No lower state came from starting with parallel or opposed spins."]}, "run_times": {"relaxation_and_ground_state": ["The learned potential PET-OMat, first guess at the structure, which DFT may not use (38 atoms): 10 s on 4 vCPUs (AMD EPYC).", "Our DFT code, r²SCAN single point, 12 runs: from 17 s (38 atoms, 48 k-points, light settings) to 2.2 min (38 atoms, 48 k-points, spin-polarised, light settings) on 16 vCPUs, summing to 13 min.", "Our DFT code, r²SCAN relaxation (38 atoms, 56 k-points, 5 steps): 43 s on 16 vCPUs (Intel Xeon).", "Our DFT code, r²SCAN single point with band energies (38 atoms, 81 k-points, bands at 75 k-points): 1.7 min on 16 vCPUs (Intel Xeon).", "Together these used 4.1 vCPU-hours."]}}